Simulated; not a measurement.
{"formula": "Rb2CO3", "space_group": "P2_1/c", "property": "relaxed structure and ground state", "method": {"name": "rVV10", "program": "VASP 6.6.1", "in_general": "The crystal is relaxed with density functional theory in VASP, a plane-wave PAW code, using rVV10, a nonlocal van der Waals functional, with spin. DFT starts from a learned potential's guess (PET-MAD or PET-OMat) where that lies near the starting structure, and from the starting structure too where the guess goes far. A few collinear magnetic orders are tried wherever a moment survives, and the relaxation keeps the starting symmetry unless such an order lowers it. All this is at 0 K, for perfectly ordered crystals, without zero-point energy, spin–orbit coupling or a Hubbard U. VASP gives the energies, forces and stresses, and our own optimiser moves the atoms and the cell, with the stress corrected for the finite cutoff."}, "values": {"volume_Å3_per_atom": 17.68, "density_g_per_cm3": 3.62, "formation_energy_eV_per_atom": -1.866, "band_gap_eV": 3.42, "least_direct_gap_eV": 3.42, "magnetic_order": "none"}, "structure": {"cell": {"a": 5.903, "b": 10.213, "c": 7.125, "beta": 99.07}, "sites": [["Rb", "4e", 0.2352, 0.2352, 0.4698], ["Rb", "4e", 0.2588, 0.582, 0.2913], ["C", "4e", 0.2543, 0.5828, 0.7494], ["O", "4e", 0.0953, 0.6348, 0.8338], ["O", "4e", 0.2355, 0.0383, 0.1894], ["O", "4e", 0.4328, 0.6517, 0.7215]], "relaxed_in": "rVV10", "starting_structure": "a measured one from the Crystallography Open Database", "before_relaxation": {"space_group": "P2_1/c", "cell": {"a": 5.875, "b": 10.129, "c": 7.307, "beta": 97.29}, "sites": [["Rb", "4e", 0.2386, 0.2344, 0.4765], ["Rb", "4e", 0.2568, 0.5824, 0.2965], ["C", "4e", 0.2623, 0.5824, 0.7557], ["O", "4e", 0.1015, 0.6343, 0.8344], ["O", "4e", 0.2449, 0.0373, 0.1994], ["O", "4e", 0.4406, 0.6501, 0.7333]]}}, "measured": ["Measured at an unlisted temperature: a = 5.875 Å, b = 10.129 Å, c = 7.307 Å and β = 97.29° (Chemistry - A European Journal 11, 1119, 2005; COD 1536449). The relaxed volume is 1.6% smaller. In the measured cell, the relaxed fractional coordinates put every atom within 0.10 Å of its measured place."], "notes_on_the_results": {"notes": ["Relaxed Rb₂CO₃: space group P2_1/c, 24 atoms in the primitive cell, 17.68 Å³ per atom, 3.62 g/cm³", "Neighbours: Rb1 has 6 O at 2.77 to 2.99 Å [RbO₆ octahedron, angles 83 to 105°]. Rb2 has 9 O at 2.98 to 3.30 Å. C has 3 O at 1.31 Å. O1 has 1 C at 1.31 Å and 5 Rb at 2.77 to 3.30 Å. O2 has 1 C at 1.31 Å and 5 Rb at 2.79 to 3.11 Å. O3 has 1 C at 1.31 Å and 5 Rb at 2.81 to 3.16 Å. The shortest Rb–C distance is 3.27 Å and Rb–Rb 3.56 Å.", "DFT ends in this structure both from the starting structure and from a learned potential's guess.", "Formation energy: −1.866 eV per atom, from bcc Rb (space group Im-3m), graphite (space group P6_3/mmc) and O₂ molecules.", "Magnetism: no moments survive from a start with parallel spins.", "Band gap (rVV10): 3.42 eV, direct, at Γ. The valence bands are as high at the zone-boundary point k = (0, 0, 0.5), to within 0.01 eV. Here k is in the reciprocal axes of the conventional cell."]}, "run_times": {"this_calculation": ["VASP, rVV10 single point, 3 runs (24 atoms): from 2.8 min (48 k-points) to 8.3 min (12 k-points, spin-polarised, light settings) on 32 vCPUs, summing to 14 min.", "The learned potential PET-OMat, finite-difference Hessian to precondition DFT's relaxation, 3 runs (24 atoms): 10 to 14 s each on 4 vCPUs (Intel Xeon), summing to 34 s.", "VASP, rVV10 relaxation, 3 runs (24 atoms): from 4.6 min (12 k-points, 3 steps) to 11 min (12 k-points, 7 steps) on 32 vCPUs, summing to 25 min.", "VASP, rVV10 single point with band energies (24 atoms, 24 k-points, bands at 102 k-points): 9.2 min on 32 vCPUs (Intel Xeon).", "Together these used 26 vCPU-hours."]}}